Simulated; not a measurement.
{"formula": "Li5VO4", "space_group": "P-1", "property": "band gap", "method": {"name": "HSE06, without phonons or spin–orbit coupling", "program": "dft", "known_error": "In our tests on seven magnetic oxides of Ti or V, HSE06's gap was 0.9 to 2.2 eV wider than the measured one."}, "notes": ["Whether the gap is direct is judged in the zone of the magnetic cell, which is twice as large as the crystal's primitive cell and folds its bands.", "Excitations within a partly filled d shell can absorb light far below this gap.", "The remaining notes are on the crystal's structure and ground state.", "r²SCAN+U can choose the wrong magnetic order, or give one to a crystal that really has none.", "With a U, an order of the d orbitals can distort a crystal far more than it really does."], "structure": {"cell": {"a": 3.106, "b": 5.05, "c": 5.261, "alpha": 88.12, "beta": 88.49, "gamma": 88.94}, "sites": [["Li", "1a", 0, 0, 0], ["Li", "2i", 0.0057, 0.6224, 0.6753], ["Li", "2i", 0.4966, 0.6575, 0.1522], ["V", "1f", 0.5, 0, 0.5], ["O", "2i", 0.0128, 0.225, 0.6595], ["O", "2i", 0.4962, 0.7554, 0.8101]], "relaxed_in": "r²SCAN+U (U = 1 eV on V)", "starting_structure": "a calculated one from the Open Quantum Materials Database"}, "values": {"band_gap_eV": 3.16, "gap_type": "indirect", "least_direct_gap_eV": 3.23, "sizes_of_the_largest_moments_within_atomic_spheres_μB": {"V": 1.53}}, "ground_state": {"method": "r²SCAN+U", "program": "dft", "energy_above_hull_meV_per_atom": 29, "band_gap_eV": 1.67, "magnetic_order": "antiferromagnetic"}, "notes_on_the_results": {"notes": ["The remaining notes are on the crystal's structure and ground state.", "The crystal's relaxation began in space group P2/m with 10 atoms in the primitive cell, and didn't keep that symmetry."]}, "run_times": {"this_property": ["HSE06 single point with band energies (20 atoms, 48 k-points, bands at 5 k-points, spin-polarised): 40 s on 16 vCPUs (AMD EPYC)."]}}